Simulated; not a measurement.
{"series": "The residual resistivity of metals with Ag on sites of the host, about 6 for each 100 of all the crystal's sites", "what_changes": "the host", "about": "These values are gathered from the members' own records, and the series may have further members that aren't given here. A pair of members is compared in the methods that have both. The methods disagree on it if two put it in opposite orders, each by more than any stated margin, and it's otherwise too close to tell if one is within that margin. Signs are counted likewise. A percentage is null where the mean size is within the margin. Agreement between methods doesn't show that they're right.", "quantities": [{"quantity": "the residual resistivity, in µΩ·cm", "methods_and_checks": ["The Kubo–Greenwood formula on plane-wave DFT in VASP, with our own extrapolation from an added scattering rate η to none, in three random supercells of about 200 sites, with their atoms at rest after relaxations by a learned potential and then PBEsol. The cells' scatter leaves a value unsure by several per cent or more, in all the methods alike, so close members' order is unsure. We didn't calculate whether a crystal would hold so much disorder. We compared about 680 of our results with about 3 defects for each 100 sites, in PBEsol, with the dilute limit by another method and program, which they needn't match exactly. In hosts with ample carriers, about 530 defects with no spin gave a median of 0.99 times that limit, with four fifths between 0.78 and 1.22 times, and all between 0.3 and 2.5. Another 70 weak scatterers, whose limit is under 5 µΩ·cm, gave 0.8 to 2.3 times, and 34 that were run with spin 0.2 to 1.9. In semimetals and other hosts with few carriers, 46 gave 0.1 to 3.3 times. That leaves out the cases that we call unresolved and ten whose guests lay in another place, and no larger amount was compared. The functionals share these errors, so their spread is no bound on them. This method narrowly passed its lab check on crystals. r²SCAN (or PBEsol, for three with moments) was off by a factor of 1.32 on average, where our limit for passing is 1.35, against the measured residual resistivities of 21 crystals with 2 to 26% of vacancies or solutes. It gave 0.6 to 1.3 times the measured value, but 3.5 times for one nitride whose perfect crystal is unstable. It put in the right order all ten pairs that differ only in amount, and whose measured values differ by over 20%. None had interstitials or exchanged atoms, and none was of NiAl, TiN, Ru, Mo, Rh or Ir."], "members": [{"member": "Cu (fcc), with 5.8 for each 100 of all its sites", "r²SCAN": 0.48, "PBEsol": 0.5, "LDA": 0.5}, {"member": "Al (fcc), with 5.8 for each 100 of all its sites", "r²SCAN": 5.4, "PBEsol": 5.2, "LDA": 5.1}, {"member": "Ir (fcc), with 5.8 for each 100 of all its sites", "r²SCAN": 19.6, "PBEsol": 18.8, "LDA": 18.6}, {"member": "Mo (bcc), with 6.0 for each 100 of all its sites", "r²SCAN": 36.0, "PBEsol": 36.9, "LDA": 36.9}, {"member": "Rh (fcc), with 5.8 for each 100 of all its sites", "r²SCAN": 13.3, "PBEsol": 12.9, "LDA": 12.8}, {"member": "Ru (hcp), with 6.2 for each 100 of all its sites", "r²SCAN": 24.9, "PBEsol": 25.2, "LDA": 24.7}, {"member": "Ta (bcc), with 6.0 for each 100 of all its sites", "r²SCAN": 29.4, "PBEsol": 28.0, "LDA": 27.4}, {"member": "W (bcc), with 6.0 for each 100 of all its sites", "note": "Spin–orbit coupling, which these values lack, raised the resistivity of a lone defect of their sort by 15% in our other runs.", "r²SCAN": 44.5, "PBEsol": 42.3, "LDA": 40.5}], "agreement": {"margin": 2.0, "all methods": {"on_each_member's_sign": {"agree": 7, "disagree": 0, "too_close_to_tell": 1}, "on_each_pair's_order": {"agree": 28, "disagree": 0}}, "PBEsol against r²SCAN": {"on_each_member's_sign": {"agree": 7, "disagree": 0, "too_close_to_tell": 1}, "on_each_pair's_order": {"agree": 28, "disagree": 0}, "mean_difference": -0.473, "mean_absolute_difference_as_percent_of_the_mean_size": 3.6, "mean_absolute_difference_in_changes_between_members_as_percent_of_their_mean_size": 6.4}, "LDA against r²SCAN": {"on_each_member's_sign": {"agree": 7, "disagree": 0, "too_close_to_tell": 1}, "on_each_pair's_order": {"agree": 28, "disagree": 0}, "mean_difference": -0.885, "mean_absolute_difference_as_percent_of_the_mean_size": 5.1, "mean_absolute_difference_in_changes_between_members_as_percent_of_their_mean_size": 9.1}}}]}